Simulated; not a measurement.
{"formula": "NiPd4Zn5", "space_group": "P4/mmm", "property": "orbital make-up of the electronic states", "method": {"name": "r²SCAN, with Löwdin's projections of the states", "program": "our DFT code", "known_error": "In our tests on 61 crystals, our DFT code and VASP agreed within 0.05 eV on a centre and 1 point on a share nine times in ten, but another choice of orbitals often changes a share by 10 to 60% of itself, and typically moves a centre by 0.1 eV, or by 0.3 for an early metal's d and 0.7 for a metal's p."}, "notes": ["Our DFT code projects the states on free atoms' orbitals, made orthogonal by Löwdin's method, and our own script averages over energy, so counts and shares are approximate.", "A shell's centre is the mean energy of the middle 80% of its filled states, over all its element's atoms, and its marks are the means around their 10% and 90% points. Its count includes its share of the bonds, so a formally empty shell has one too.", "In our tests against measurement (in arXiv:1505.05245 and arXiv:2007.11150), r²SCAN put the d states of Zn and Cd 1.6 to 3.2 eV too high.", "Energies are from the Fermi level, and states are counted down to −12 eV, or −17 for Zn 3d. A shell may have gaps between its marks, so its centre is a mean and needn't be a level. Weight in a distant band can pull a mark far out, and the centre too.", "Densities of states are of both spins, and are converged to about 5%, except beside narrow peaks and in dips. Those at the Fermi level are averaged over about 0.1 eV, so beside a steep edge they take in its tail."], "caution": "Some of these results are doubtful; see the notes after them.", "structure": {"cell": {"a": 3.05, "c": 14.474}, "sites": [["Ni", "1a", 0, 0, 0], ["Pd", "2g", 0, 0, 0.1922], ["Pd", "2g", 0, 0, 0.3975], ["Zn", "1d", 0.5, 0.5, 0.5], ["Zn", "2h", 0.5, 0.5, 0.0892], ["Zn", "2h", 0.5, 0.5, 0.2944]], "relaxed_in": "r²SCAN", "starting_structure": "a calculated one from the Alexandria database"}, "values": {"filled_shells": {"Ni 3d": {"electrons_per_atom": 9.1, "centre_eV": -1.7, "lower_mark_eV": -3.3, "upper_mark_eV": -1.0}, "Pd 4d": {"electrons_per_atom": 9.6, "centre_eV": -3.45, "lower_mark_eV": -5.7, "upper_mark_eV": -2.1}, "Zn 3d": {"electrons_per_atom": 10.0, "centre_eV": -7.53, "lower_mark_eV": -7.9, "upper_mark_eV": -6.7}}, "states_at_the_fermi_level_per_eV_per_atom": 0.33, "mean_states_per_eV_per_atom_in_ranges_from_the_fermi_level": {"−1.5 to 0 eV": 0.51, "−0.3 to 0 eV": 0.34, "0 to 0.3 eV": 0.37, "0 to 1.5 eV": 0.31}, "shares_at_the_fermi_level_percent": {"Pd 4d": 23, "Ni 3d": 16, "Zn 3d": 1, "the rest": 60}, "states_at_the_fermi_level_per_eV_per_atom_of_its_element": {"Ni 3d": 0.51, "Pd 4d": 0.19, "Zn 3d": 0.007}}, "ground_state": {"method": "r²SCAN", "program": "our DFT code", "energy_above_hull_meV_per_atom": 17, "magnetic_order": "none"}, "notes_on_the_results": {"notes": ["Within 1.5 eV of the Fermi level the density of states, per eV and atom and averaged over about 0.1 eV, is highest (1.29) at −1.35 eV. Within 1.5 eV of the Fermi level it is lowest (0.19) at −0.70 eV.", "The rest of the states lies in shells that aren't named, such as most elements' outer s, or in no orbital, as between the atoms. At the Fermi level it is so large that the named shells are a poor description. Most metals' empty p shells aren't projected on, so their neighbours' counts and shares take in part of that weight."]}, "run_times": {"this_property": ["Our DFT code, r²SCAN single point with density of states (10 atoms, 432 k-points, 2,205-point k-mesh for the density of states): 21 s on 16 vCPUs (AMD EPYC)."]}}